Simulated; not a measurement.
{"formula": "LaMg5Sb4", "space_group": "P-3m1", "property": "Mössbauer parameters", "of": {"nucleus": "121Sb"}, "method": {"name": "r²SCAN+rVV10", "program": "dft", "known_error": "In our tests its isomer shifts missed 16 measured ones by 0.5 mm/s on average, and its quadrupole couplings missed 83 measured ones of various elements, three of them Sb's, by 10% in the median."}, "notes": ["The parameters are for atoms at rest. Velocities are for the γ ray of 37.13 keV. The coupling is eQVzz, for the ground level's tabulated quadrupole moment Q of −543 mb (Stone, IAEA, INDC(NDS)-0833, 2021). A site's number counts its element's sites in the structure's order.", "The isomer shift is against InSb, from the density at the nucleus by a straight line that is fitted to the measured shifts of 16 sites. In our tests that line put InSb itself at +0.47 mm/s, and not at zero. How well it ranks similar crystals hasn't been tested.", "Spin–orbit coupling is left out, which can move the gradients at and beside Sb. In our tests it moved some heavy elements' by next to nothing, and Bi's in Bi₂Se₃ by over half."], "values": {"sites": {"Sb1": {"isomer_shift_mm_per_s": 1.19, "quadrupole_coupling_mm_per_s": -0.87, "Vzz_1e21_V_per_m2": 1.98, "asymmetry": 0, "Vzz_axis": "along c (towards a neighbouring Mg)"}, "Sb2": {"isomer_shift_mm_per_s": 1.61, "quadrupole_coupling_mm_per_s": 0.19, "Vzz_1e21_V_per_m2": -0.43, "asymmetry": 0, "Vzz_axis": "along c (towards a neighbouring Mg)"}}, "mean_isomer_shift_mm_per_s": 1.4}, "structure": {"cell": {"a": 4.624, "c": 14.812}, "sites": [["La", "1a", 0, 0, 0], ["Mg", "1b", 0, 0, 0.5], ["Mg", "2d", "1/3", "2/3", 0.1936], ["Mg", "2d", "1/3", "2/3", 0.6713], ["Sb", "2d", "1/3", "2/3", 0.3897], ["Sb", "2d", "1/3", "2/3", 0.8687]], "relaxed_in": "r²SCAN+rVV10", "starting_structure": "a guess, made by putting other elements into another crystal's structure, and relaxing or resizing it with learned potentials"}, "ground_state": {"method": "r²SCAN+rVV10", "program": "dft", "energy_above_hull_meV_per_atom": 2, "magnetic_order": "none"}, "notes_on_the_results": {"notes": ["By Löwdin's projections, Sb1's valence shell holds 1.81 s and 4.93 p electrons, of which the p orbital along the axis of Vzz holds 1.62 electrons, and the two across it 1.66 each on average; Sb2's valence shell holds 1.66 s and 4.54 p electrons, of which the p orbital along the axis of Vzz holds 1.52 electrons, and the two across it 1.51 each on average. These counts move charge from anions to cations, so they compare only between sites with like neighbours, and to about 0.03 electron. In our tests an imbalance of under 0.2 electron followed the gradient poorly. In a few test crystals an s electron was worth about −19 mm/s of shift, and a p electron +1."]}, "run_times": {"this_property": ["r²SCAN+rVV10 single point with electric field gradients, 2 runs (10 atoms): 13 s (960 k-points) and 22 s (1,800 k-points) on 16 vCPUs (AMD EPYC).", "r²SCAN+rVV10 single point (10 atoms, 432 k-points): 15 s on 16 vCPUs (AMD EPYC).", "Together these used 13 vCPU-minutes."]}}